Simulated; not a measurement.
{"formula": "LaCuTeS", "space_group": "P2_1/c", "property": "phonon spectrum", "method": {"name": "harmonic phonons by finite displacements in r²SCAN", "program": "The DFT code for the forces and phonopy 4.13 for the interpolation, with our own scripts for the force constants and sums", "known_error": "In our tests of r²SCAN on insulators without moments, the highest optical frequency at Γ, without any longitudinal shift, was typically 1.3% from the measured one (91 crystals) and the entropy at 298 K 1.2% (62), with nine in ten within about 6 and 4%, but one soft polar mode was 30% too low."}, "notes": ["The force constants are from frozen waves at 8 distinct wavevectors, on a superlattice that is at least 13 Å across.", "The LO–TO splitting is from Born charges and ε∞ found by perturbation theory with r²SCAN.", "The optical frequencies at Γ are without the shift of the longitudinal modes.", "The sums over the modes are given whether or not the crystal survives to each temperature, and leave out anharmonicity and thermal expansion.", "An instability between the calculated wavevectors could be missed, as could a weak one to a uniform strain.", "The Debye temperature is that of a Debye spectrum with the same mean frequency, and can lie far from the usual one, which rests on the sound waves.", "The dispersion's lines are in the reciprocal axes of the conventional cell, and run from Γ up to the wave that doubles the primitive cell. A point with * is interpolated, which is least sure for the lowest branches, and can make a real mode imaginary. At ζ = 0 the longitudinal modes have their shift for that direction.", "Wavevectors q are in the reciprocal axes of the conventional cell.", "The values leave out spin–orbit coupling.", "The remaining notes are on the crystal's structure and ground state.", "r²SCAN puts Cu's and Ag's filled d levels too high, so such a compound's gap is typically 0.6 to 1.1 eV too narrow, and can close.", "With spin–orbit coupling a gap in r²SCAN is usually too narrow, so it needn't be nearer the real one than the gap without."], "values": {"has_imaginary_modes": false, "highest_frequency_cm-1": 291, "optical_frequencies_at_gamma_cm-1": [60, 62, 63, 65, 75, 75, 83, 84, 85, 86, 90, 94, 95, 96, 99, 101, 102, 109, 111, 114, 118, 120, 124, 129, 132, 136, 144, 148, 150, 150, 152, 154, 156, 203, 204, 211, 224, 233, 239, 260, 268, 269, 272, 275, 279], "highest_longitudinal_frequency_at_gamma_cm-1": 291, "frequencies_at_zone_boundary_cm-1": {"q = (0, 0, 1/2)": [45, 45, 46, 46, 62, 62, 72, 72, 79, 79, 83, 83, 89, 89, 94, 94, 97, 97, 101, 101, 112, 112, 117, 117, 121, 121, 135, 135, 137, 137, 143, 143, 151, 151, 156, 156, 211, 211, 219, 219, 251, 251, 266, 266, 268, 268, 278, 278], "q = (1/2, 0, 0)": [45, 46, 50, 52, 66, 67, 75, 76, 81, 83, 86, 88, 88, 89, 94, 94, 94, 96, 97, 101, 104, 110, 118, 119, 126, 127, 128, 130, 141, 144, 148, 151, 153, 154, 154, 158, 201, 206, 211, 225, 234, 240, 260, 263, 269, 269, 274, 289], "q = (0, 1/2, 0)": [48, 48, 50, 50, 67, 67, 75, 75, 75, 75, 80, 80, 89, 89, 94, 94, 96, 96, 102, 102, 107, 107, 116, 116, 124, 124, 128, 128, 139, 139, 145, 145, 154, 154, 155, 155, 204, 204, 229, 229, 241, 241, 263, 263, 271, 271, 285, 285], "q = (1/2, 0, 1/2)": [52, 52, 55, 55, 68, 68, 74, 74, 78, 78, 84, 84, 92, 92, 95, 95, 99, 99, 103, 103, 110, 110, 114, 114, 125, 125, 134, 134, 136, 136, 141, 141, 151, 151, 158, 158, 210, 210, 219, 219, 250, 250, 253, 253, 269, 269, 276, 276], "q = (0, 1/2, 1/2)": [54, 54, 57, 57, 61, 61, 69, 69, 76, 76, 83, 83, 89, 89, 92, 92, 97, 97, 103, 103, 106, 106, 118, 118, 125, 125, 129, 129, 140, 140, 143, 143, 151, 151, 160, 160, 215, 215, 221, 221, 252, 252, 256, 256, 271, 271, 275, 275], "q = (1/2, 1/2, 0)": [56, 56, 62, 62, 65, 65, 66, 66, 74, 74, 78, 78, 89, 89, 94, 94, 104, 104, 107, 107, 117, 117, 119, 119, 124, 124, 127, 127, 134, 134, 146, 146, 152, 152, 155, 155, 204, 204, 225, 225, 237, 237, 258, 258, 269, 269, 282, 282], "q = (1/2, 1/2, 1/2)": [57, 57, 62, 62, 67, 67, 74, 74, 74, 74, 78, 78, 81, 81, 89, 89, 100, 100, 106, 106, 118, 118, 121, 121, 125, 125, 127, 127, 143, 143, 144, 144, 151, 151, 154, 154, 214, 214, 220, 220, 247, 247, 253, 253, 271, 271, 273, 273]}, "dispersion_cm-1": {"(ζ, 0, 0)": {"ζ = 0": [0, 0, 0, 61, 62, 63, 65, 75, 75, 83, 84, 85, 87, 90, 94, 97, 99, 101, 101, 102, 109, 111, 114, 120, 124, 129, 131, 132, 142, 144, 148, 150, 151, 154, 156, 163, 203, 205, 211, 224, 233, 239, 260, 268, 269, 275, 279, 289], "ζ = 1/4*": [26, 31, 49, 57, 58, 66, 68, 78, 79, 81, 82, 85, 88, 89, 92, 96, 97, 98, 99, 103, 105, 112, 117, 122, 123, 128, 130, 130, 141, 143, 148, 152, 152, 153, 154, 161, 202, 206, 211, 225, 234, 240, 260, 267, 269, 272, 277, 289], "ζ = 1/2": [45, 46, 50, 52, 66, 67, 75, 76, 81, 83, 86, 88, 88, 89, 94, 94, 94, 96, 97, 101, 104, 110, 118, 119, 126, 127, 128, 130, 141, 144, 148, 151, 153, 154, 154, 158, 201, 206, 211, 225, 234, 240, 260, 263, 269, 269, 274, 289]}, "(0, ζ, 0)": {"ζ = 0": [0, 0, 0, 60, 62, 63, 65, 75, 75, 83, 85, 85, 86, 90, 95, 95, 97, 99, 101, 103, 109, 111, 116, 118, 120, 124, 132, 136, 137, 144, 148, 151, 151, 152, 154, 156, 203, 204, 224, 233, 239, 243, 260, 268, 271, 272, 279, 291], "ζ = 1/4*": [26, 27, 47, 61, 62, 65, 69, 71, 72, 80, 81, 84, 88, 90, 93, 94, 96, 101, 101, 106, 106, 106, 116, 119, 121, 126, 133, 135, 137, 141, 144, 147, 151, 154, 154, 156, 203, 205, 225, 235, 236, 244, 261, 266, 271, 271, 281, 289], "ζ = 1/2": [48, 48, 50, 50, 67, 67, 75, 75, 75, 75, 80, 80, 89, 89, 94, 94, 96, 96, 102, 102, 107, 107, 116, 116, 124, 124, 128, 128, 139, 139, 145, 145, 154, 154, 155, 155, 204, 204, 229, 229, 241, 241, 263, 263, 271, 271, 285, 285]}, "(0, 0, ζ)": {"ζ = 0": [0, 0, 0, 62, 63, 65, 71, 75, 75, 83, 84, 85, 86, 90, 94, 95, 97, 99, 101, 102, 109, 111, 114, 120, 120, 124, 129, 132, 137, 144, 148, 150, 151, 154, 156, 157, 203, 210, 211, 233, 239, 252, 260, 268, 269, 274, 275, 279], "ζ = 1/4*": [24, 26, 40, 58, 59, 63, 71, 75, 76, 80, 82, 85, 87, 90, 91, 95, 96, 100, 101, 104, 111, 113, 115, 116, 121, 123, 130, 133, 139, 141, 145, 150, 150, 153, 153, 157, 208, 210, 211, 229, 243, 257, 258, 268, 268, 273, 275, 279], "ζ = 1/2": [45, 45, 46, 46, 62, 62, 72, 72, 79, 79, 83, 83, 89, 89, 94, 94, 97, 97, 101, 101, 112, 112, 117, 117, 121, 121, 135, 135, 137, 137, 143, 143, 151, 151, 156, 156, 211, 211, 219, 219, 251, 251, 266, 266, 268, 268, 278, 278]}}, "density_of_states": {"bin_width_cm-1": 20, "percent_of_modes": [0, 1, 7, 13, 16, 12, 12, 14, 0, 0, 5, 4, 5, 9, 1]}, "mean_frequency_cm-1": 139, "mean_frequency_by_element_cm-1": {"La": 103, "Cu": 114, "Te": 106, "S": 232}, "debye_temperature_of_the_mean_frequency_K": 267, "widest_gap_cm-1": 37, "branch_groups": [{"branches": 36, "range_cm-1": [0, 164], "kinetic_energy_percent": {"Te": 33, "Cu": 32, "La": 32}}, {"branches": 12, "range_cm-1": [201, 291], "kinetic_energy_percent": {"S": 90}}], "zero_point_energy_meV_per_atom": 25.9, "vibrational_free_energy_meV_per_atom": {"50 K": 25, "100 K": 20, "200 K": -4, "298 K": -39, "600 K": -189, "1000 K": -448}, "vibrational_entropy_J_per_K_mol_atoms": {"50 K": 5.3, "100 K": 15.1, "200 K": 29.3, "298 K": 38.6, "600 K": 55.7, "1000 K": 68.3}, "isochoric_heat_capacity_J_per_K_mol_atoms": {"50 K": 10.0, "100 K": 17.9, "200 K": 22.6, "298 K": 23.8, "600 K": 24.7, "1000 K": 24.8}, "isochoric_specific_heat_at_298_K_J_per_g_K": 0.263, "mean_on_site_force_constant_N_per_m": {"La": 101, "Cu": 56, "Te": 96, "S": 107}, "rms_displacement_along_one_axis_at_298_K_Å": {"La": 0.09, "Cu": 0.118, "Te": 0.092, "S": 0.09}, "rms_displacement_along_one_axis_at_0_K_Å": {"La": 0.037, "Cu": 0.052, "Te": 0.038, "S": 0.051}, "rms_displacement_by_axis_at_298_K_Å": {"La": {"a": 0.094, "b": 0.083, "c": 0.093}, "Cu": {"a": 0.113, "b": 0.126, "c": 0.116}, "Te": {"a": 0.09, "b": 0.087, "c": 0.099}, "S": {"a": 0.092, "b": 0.087, "c": 0.091}}}, "structure": {"cell": {"a": 6.514, "b": 7.792, "c": 7.512, "beta": 94.69}, "sites": [["La", "4e", 0.1428, 0.0292, 0.2765], ["Cu", "4e", 0.4289, 0.6541, 0.4564], ["Te", "4e", 0.3805, 0.1088, 0.7228], ["S", "4e", 0.0948, 0.7277, 0.4999]], "relaxed_in": "r²SCAN", "starting_structure": "a measured one from the Crystallography Open Database"}, "ground_state": {"method": "r²SCAN", "program": "dft", "energy_above_hull_meV_per_atom": 0, "magnetic_order": "none"}, "notes_on_the_results": {"notes": ["The zone's boundary is listed only where a wave doubles the cell. The softest mode there has 50% of its kinetic energy on La, 32% on Te and 11% on Cu, and moves the atoms mostly along a. La moves furthest."]}, "run_times": {"this_property": ["r²SCAN single point, 109 runs: from 23 s (16 atoms, 192 k-points) to 3.6 min (32 atoms, 96 k-points) on 16 vCPUs, summing to 2.7 h.", "r²SCAN DFPT permittivity and Born charges with their ground state (16 atoms, 112 k-points, further k-points of its own for the field's response): 11 s on one H100 GPU.", "phonopy, phonon spectrum and thermal properties from given force constants (16 atoms): 5 s on 4 vCPUs (AMD EPYC).", "phonopy, phonon density of states from given force constants (16 atoms): 3 s on 4 vCPUs (AMD EPYC).", "phonopy, phonon dispersion from given force constants (16 atoms): 2 s on 4 vCPUs (AMD EPYC).", "Together these used 43 vCPU-hours and 11 s of an H100."]}}